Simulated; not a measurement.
{"formula": "K2TlInBr4", "space_group": "P2/m", "property": "band gap", "method": {"name": "HSE06, without phonons or spin–orbit coupling, but for the values that name the coupling", "program": "dft", "known_error": "In our tests on 150 semiconductors to which it gave 1 to 4 eV, HSE06 missed the measured gap by 0.3 eV on average, and was up to about 1 eV too narrow in ionic ones."}, "notes": ["The change that spin–orbit coupling makes to the gap is from HSE06 made self-consistent with it.", "In our tests on five halides of Tl or Pb, HSE06's gap with the coupling was 0.4 to 1.0 eV narrower than the measured one.", "Coordinates of k are in the reciprocal axes of the conventional cell."], "values": {"band_gap_eV": 3.54, "gap_type": "direct", "valence_top_at": "zone-boundary point k = (0, 0, 0.5)", "conduction_bottom_at": "zone-boundary point k = (0, 0, 0.5)", "least_direct_gap_eV": 3.54, "band_gap_with_spin_orbit_eV": 3.42, "least_direct_gap_with_spin_orbit_eV": 3.42}, "structure": {"cell": {"a": 8.001, "b": 4.622, "c": 8.123, "beta": 109.18}, "sites": [["K", "1a", 0, 0, 0], ["K", "1e", 0.5, 0.5, 0], ["Tl", "1f", 0, 0.5, 0.5], ["In", "1g", 0.5, 0, 0.5], ["Br", "2m", 0.253, 0, 0.7567], ["Br", "2n", 0.2487, 0.5, 0.2437]], "relaxed_in": "r²SCAN+rVV10", "starting_structure": "a calculated one from the Alexandria database"}, "ground_state": {"method": "r²SCAN+rVV10", "program": "dft", "energy_above_hull_meV_per_atom": 33, "band_gap_eV": 3.04, "band_gap_with_spin_orbit_eV": 2.92, "magnetic_order": "none"}, "run_times": {"this_property": ["HSE06 single point with band energies, 2 runs (8 atoms): 7 s (16 k-points, bands at 2 k-points) and 11 s (12 k-points, bands at 1 k-point) on 16 vCPUs.", "HSE06+SOC single point with band energies (8 atoms, 12 k-points, bands at 1 k-point): 16 s on 16 vCPUs (AMD EPYC).", "Together these used 9.1 vCPU-minutes."]}}